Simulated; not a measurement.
{"molecule": "TaCl4(Me-amd)", "what": "The cross section and rate for the ionisation of tetrachloro(N,N'-dimethylacetamidinato)tantalum by electrons, with its polarisability, in the gas", "formula": "C4H9Cl4N2Ta", "ligands": {"Me-amd": "N,N'-dimethylacetamidinato"}, "about": "Each species is calculated as one molecule in vacuum, in its lowest form found. Molecules are chosen to fill series, and some have never been made.", "series": ["The ions of TaCl4X, in the gas"], "method": {"structure": "The lowest form found of the neutral, a singlet, from starts that the learned potential OrbMol-v2 proposed. It was relaxed in ωB97X-D3(BJ), in PySCF.", "cross_section": "The binary-encounter-Bethe (BEB) model of Kim and Rudd (Phys. Rev. A 50, 3954), a formula with no fitted constant, on the binding and kinetic energies of Hartree–Fock orbitals from PySCF 2.15.1. Those are in def2-TZVP. The level with the largest share (98%) of the orbital that ωB97X-D3(BJ)'s ion lacks is moved to ωB97M-V's vertical ionisation energy, as is any that lies above that, and the others keep Hartree–Fock's energies, which are often too deep. The rates depend strongly on those levels, so they're rougher than the peak. It's the total over all the ions that a collision gives, but leaves out excitation followed by autoionisation. Orbitals of like energies are listed together. Atoms beyond Ne have that basis uncontracted, and SBKJC core potentials, after Huo and Kim (Chem. Phys. Lett. 319, 576). Ionisation from those cores is left out.", "on_G₀W₀'s_levels": "The same sum, on ωB97X-D3(BJ)'s orbitals in that basis, with their binding energies from PySCF's G₀W₀ (density-fitted, by analytic continuation), and with no level moved. Each estimates a band of the photoelectron spectrum, without spin–orbit coupling, though beyond about 20 eV a real band often breaks up into satellites. Levels that DFT puts deeper than 40 eV only keep DFT's energies, and are marked so. A level's make-up is Löwdin's, in the free atoms' orbitals.", "dipole_and_polarisability": "ωB97M-V without its VV10 term, in PySCF, with all electrons in x2c-TZVPPall and diffuse functions. The polarisability is the electronic part alone, from the dipole in small static fields."}, "checks_against_measurements": ["On 1 measured peak cross section of a transition metal's compound, BEB on Hartree–Fock's levels is off by 0.30 Å² (2.0%), but that is too few to judge. BEB on G₀W₀'s levels is off by 9.7%.", "The rates, and the cross sections away from the peak, aren't checked.", "On 23 measured first photoelectron bands of transition metals' compounds (mostly closed shells), G₀W₀ is off by a mean of 0.25 eV (2.6%) and at most 0.7 eV, which passes the limit of 5% that was set beforehand. Their deeper levels aren't checked.", "On 16 measured polarisabilities (of hydrides, halides, three metallocenes and OsO4), ωB97M-V is off by a mean of 0.31 Å³ (3.6%), which passes the limit of 6% that was set beforehand, as do its trends. It had no case like this one, so this counts as unchecked."], "vertical_ionisation_energy_eV": {"ωB97M-V": 8.82, "PBE0-D3(BJ)": 8.62, "r²SCAN-D4": 8.46, "B2GP-PLYP-D3(BJ)": 8.86}, "Hartree–Fock_orbitals_[binding_eV,kinetic_eV,electrons]": [[10.1, 43.5, 2, "moved to the ionisation energy"], [11.5, 25.8, 4], [11.9, 26.5, 4], [12.2, 28.6, 2], [12.3, 25.7, 2], [13.1, 37.8, 2], [13.3, 22.2, 2], [13.6, 30.0, 2], [13.7, 24.2, 2], [14.1, 21.3, 2], [14.5, 28.6, 2], [14.8, 28.2, 2], [14.9, 31.3, 2], [15.3, 24.2, 2], [16.1, 38.7, 2], [16.2, 32.5, 2], [16.5, 27.4, 2], [16.8, 28.8, 4], [18.3, 27.4, 2], [19.3, 35.5, 4], [20.7, 41.6, 2], [25.0, 42.1, 2], [27.3, 37.9, 2], [28.5, 38.4, 2], [28.8, 15.8, 6], [29.5, 15.0, 2], [32.7, 51.2, 2], [36.2, 49.8, 2], [52.8, 46.7, 6], [92.0, 36.3, 2], [307.6, 435.9, 8], [424.2, 601.8, 4]], "BEB_cross_section_Å²": {"10 eV": 0.174, "12 eV": 0.592, "15 eV": 3.25, "20 eV": 9.67, "30 eV": 19.1, "50 eV": 27.1, "70 eV": 28.9, "100 eV": 28.2, "200 eV": 22.4, "500 eV": 13.1, "1000 eV": 7.95}, "its_peak": {"eV": 76, "Å²": 28.9}, "BEB_rate_coefficient_for_Maxwellian_electrons_m³_per_s": {"kT = 2 eV": {"value": 5.3e-16, "with_the_methods'_highest_and_lowest_ionisation_energies": [5.3e-16, 5.9e-16]}, "kT = 3 eV": {"value": 4.8e-15, "with_the_methods'_highest_and_lowest_ionisation_energies": [4.7e-15, 5e-15]}, "kT = 5 eV": {"value": 3.4e-14, "with_the_methods'_highest_and_lowest_ionisation_energies": [3.4e-14, 3.5e-14]}, "kT = 10 eV": {"value": 1.9e-13, "with_the_methods'_highest_and_lowest_ionisation_energies": [1.9e-13, 1.9e-13]}}, "on_G₀W₀'s_levels": {"G₀W₀_levels_[binding_eV,kinetic_eV,electrons,make-up]": [[9.1, 45.0, 2, "72% N 2p"], [10.6, 26.1, 4, "96% Cl 3p"], [10.8, 29.5, 2, "81% Cl 3p"], [10.9, 26.3, 2, "93% Cl 3p"], [11.3, 28.0, 4, "84% Cl 3p"], [11.8, 37.4, 2, "41% Cl 3p, 30% N 2p"], [12.2, 27.1, 4, "72% Cl 3p"], [12.5, 24.5, 2, "81% Cl 3p"], [12.8, 21.9, 2, "71% Cl 3p, 23% Ta 5d"], [13.3, 28.7, 2, "33% C 2p, 20% Cl 3p"], [13.5, 30.2, 4, "44% Cl 3p"], [13.8, 24.2, 2, "70% Cl 3p"], [14.8, 33.0, 2, "46% C 2p, 25% H 1s"], [14.8, 39.6, 2, "46% C 2p, 27% N 2p"], [15.4, 28.8, 6, "55% C 2p, 28% H 1s"], [16.5, 27.8, 2, "50% C 2p, 27% N 2p"], [17.3, 35.6, 4, "44% C 2p, 28% N 2p"], [18.4, 42.2, 2, "32% C 2p, 20% N 2p"], [22.1, 43.7, 2, "33% C 2s, 29% H 1s"], [24.0, 16.5, 6, "89% Cl 3s"], [24.0, 38.8, 2, "38% C 2s, 25% N 2p"], [24.6, 15.2, 2, "80% Cl 3s"], [24.7, 38.1, 2, "45% C 2s, 22% H 1s"], [27.6, 51.8, 2, "45% N 2s, 24% C 2p"], [30.4, 50.5, 2, "41% N 2s, 31% C 2s"], [47.5, 46.6, 6, "98% Ta 5p", "DFT's"], [82.1, 36.7, 2, "97% Ta 5s", "DFT's"], [281.4, 435.5, 8, "99% C 1s", "DFT's"], [393.1, 601.3, 4, "100% N 1s", "DFT's"]], "BEB_cross_section_Å²": {"10 eV": 0.116, "12 eV": 1.2, "15 eV": 5.26, "20 eV": 13.1, "30 eV": 23.9, "50 eV": 32.3, "70 eV": 33.8, "100 eV": 32.6, "200 eV": 25.5, "500 eV": 14.8, "1000 eV": 8.91}, "its_peak": {"eV": 71, "Å²": 33.8}, "BEB_rate_coefficient_for_Maxwellian_electrons_m³_per_s": {"kT = 2 eV": 8.1e-16, "kT = 3 eV": 6.9e-15, "kT = 5 eV": 4.6e-14, "kT = 10 eV": 2.4e-13}, "agreement": "Its first level, at 9.12 eV, is 3% above ωB97M-V's vertical ionisation energy. Its peak is 17% above that on Hartree–Fock's levels, and its rate at kT = 3 eV is 46% above theirs."}, "in_ωB97M-V": {"dipole_moment_D": 6.88, "mean_polarisability_Å³": 24.8}, "atoms_in_ωB97X-D3(BJ)_Å": "Ta 0.000 0.000 0.000; Cl -0.340 1.992 1.126; Cl 2.010 0.830 -0.878; Cl -2.023 -0.842 0.818; Cl 1.166 -1.608 1.182; C -1.851 1.830 -2.103; N -1.045 0.696 -1.710; C -0.811 -0.388 -2.437; C -1.220 -0.606 -3.859; N -0.133 -1.256 -1.698; C 0.479 -2.477 -2.167; H -1.540 2.226 -3.083; H -2.922 1.568 -2.142; H -1.721 2.624 -1.358; H -1.788 -1.544 -3.945; H -0.322 -0.696 -4.490; H -1.837 0.221 -4.231; H 1.518 -2.294 -2.489; H -0.084 -2.912 -3.008; H 0.499 -3.208 -1.348", "run_times": ["ωB97X-D3(BJ) relaxations of a neutral species, with its vibrations, and its single points in four functionals and with spin–orbit coupling, and its ions at that structure, its Hartree–Fock orbitals and its dipole in small fields, in PySCF (20 atoms): 2,189 s on 16 vCPUs (AMD EPYC).", "ωB97X-D3(BJ) single points of a neutral and its cation, with the neutral's Hartree–Fock orbitals and G0W0 levels, in PySCF (20 atoms): 497 s on 16 vCPUs (Intel Xeon)."]}